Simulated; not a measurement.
{"formula": "Ag3O4", "space_group": "P2_1/c", "property": "surface energy and work function", "of": {"face": "(0 1 0)", "termination": "O, with Ag at 0.45 Å and O at 1.32 Å beneath it as cut"}, "method": {"name": "r²SCAN on a slab", "program": "dft", "known_error": "In our r²SCAN tests on four faces of Fe and Ni, work functions were 0.25 to 1.0 eV too low, and Fe's mean surface energy matched measurement; other magnets' are untested."}, "notes": ["The slab was started in the crystal's magnetic order, and no other was tried at the face.", "The surface stress is rough: in our test on one face of a metal, it went from 0.8 to 1.9 N/m with the mesh and the thickness.", "The cut breaks 10.1 Ag–O (2.04 Å) bonds per nm², for the two new faces together.", "The slab is bare and stoichiometric. A learned potential (PET-OMat) chose its cut and starting positions, from which r²SCAN relaxed it. A reconstruction may have been missed, and no other thickness was tried.", "The remaining notes are on the crystal's structure and ground state.", "Without a U, r²SCAN can turn an insulating oxide or halide with moments into a metal.", "r²SCAN can give a metal moments that are too large, or that the real one lacks, and can choose the wrong order."], "caution": "The crystal's structure or ground state is in some doubt; see the notes after the results.", "values": {"surface_energy_J_per_m2": 1.04, "work_function_eV": 6.16, "tensile_surface_stress_averaged_over_directions_N_per_m": 1.2, "outer_atoms_move_out_from_slab_middle_A": {"O": -0.15}}, "structure": {"cell": {"a": 3.629, "b": 9.211, "c": 5.679, "beta": 105.58}, "sites": [["Ag", "2a", 0, 0, 0], ["Ag", "4e", 0.2857, 0.1411, 0.5489], ["O", "4e", 0.0472, 0.19, 0.8291], ["O", "4e", 0.476, 0.0466, 0.2732]], "relaxed_in": "r²SCAN", "starting_structure": "a measured one from the Crystallography Open Database", "slab": {"atoms": 28, "thickness_A": 18.4, "surface_cell": {"a": 3.63, "b": 5.68, "gamma": 105.6}}}, "ground_state": {"method": "r²SCAN", "program": "dft", "energy_above_hull_meV_per_atom": 45, "magnetic_order": "ferromagnetic", "kind_of_order_is_decided_in_this_method": false}, "notes_on_the_results": {"notes": ["Another cut of this face gives 1.02 J/m², as the mean of its two sides.", "The remaining notes are on the crystal's structure and ground state.", "The magnetic order is undecided, since the lowest states are too close to rank with confidence."]}, "run_times": {"this_property": ["The learned potential PET-OMat, first guess at the structure, which DFT may not use (14 atoms): 10 s on 4 vCPUs (AMD EPYC).", "The learned potential PET-OMat, screening and relaxations of candidate slabs, 5 runs: from 53 s (at most 96 atoms, 1 face) to 6.3 min (at most 96 atoms, 14 faces) on 16 vCPUs (AMD EPYC), summing to 13 min.", "r²SCAN relaxation in a fixed cell, 5 runs (spin-polarised, cell with vacuum): from 2.4 min (28 atoms, 70 k-points, 5 steps) to 5.9 min (56 atoms, 28 k-points, 6 steps) on 16 vCPUs (AMD EPYC), summing to 17 min.", "r²SCAN single point, 7 runs (spin-polarised): from 57 s (14 atoms, 1,080 k-points) to 5.7 min (56 atoms, 60 k-points, cell with vacuum) on 16 vCPUs (AMD EPYC), summing to 19 min.", "Together these used 13 vCPU-hours.", "These runs were for 4 cuts of its faces together."]}}